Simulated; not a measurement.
{"step": "the O vacancy + H₂ → 2 H on its cations", "site": "a vacancy of O", "place": "1.9 Å into the amorphous Al₂O₃ from interface 2, amorphous InGa₃Zn₂O₈ over amorphous Al₂O₃", "stack": "amorphous Al₂O₃ on amorphous InGa₃Zn₂O₈", "series": ["the reactions of one O vacancy (at O73, a vacancy of O) in a stack of amorphous Al₂O₃ on amorphous InGa₃Zn₂O₈, by the reagent", "the step the O vacancy + H₂ → 2 H on its cations, at the O vacancy of amorphous Al₂O₃ in a stack of amorphous Al₂O₃ on amorphous InGa₃Zn₂O₈, by its depth at interface 2, amorphous InGa₃Zn₂O₈ over amorphous Al₂O₃", "the O vacancy + H₂ → 2 H on its cations, at the vacancy that O73 leaves in a stack of amorphous Al₂O₃ on amorphous InGa₃Zn₂O₈, and in stacks made from the same glass, by the channel's share of In among In and Ga"], "model": "The clean cell has 270 atoms and is 11.0 × 11.0 Å in the plane. It repeats 14 Å of amorphous InGa₃Zn₂O₈ and 11 Å of amorphous Al₂O₃, with no vacuum. The periodic stack has 14 Å of amorphous InGa₃Zn₂O₈ and 11 Å of amorphous Al₂O₃, with two abrupt interfaces and no hydrogen. Both glasses were melted and quenched together, with walls to keep their cations from mixing, on the learned potential NEP89, and then annealed on the learned potential PET-MAD, while a restraint kept the layers from polarising along the normal. This one was chosen from 8 that r²SCAN relaxed, by their energies, gaps, built-in fields and odd coordinations. It was quenched as InGaZnO₄, and Ga then replaced half of the In, evenly in depth and on the sites with fewer neighbours. r²SCAN aged it by keeping whichever of 1022 local disturbances lowered it, and relaxed its atoms and its period at a fixed area. The glass rearranged on that replacement, with atoms moving by up to 2.2 Å, so a site may have other neighbours than in the InGaZnO₄ stack. It is one model of many possible local structures.", "method": "Plane-wave PAW DFT in our DFT code, with waves that fade out about a cutoff of 510 eV and end at 561, the one k-point (¼, ¼, ¼) and 0.01 eV of Gaussian smearing. A model of springs sketched routes for this step, with its possible partners and the sides from which they meet. PET-MAD and another learned potential followed those, and proposed 2 routes. The meta-GGA r²SCAN took a single point at each one's top, and relaxed the ends of the lowest 1, with all atoms free in a fixed lattice. It ran a climbing-image nudged elastic band of five inner images on 1 of them. The values in the screened hybrid HSE06, the double range-separated hybrid HISS, r²SCAN+rVV10 and the GGA RPBE are single points on r²SCAN's structures. The periodic images of each stage's fitted dipole are removed by this study's own model of layered dielectrics. Every functional's start, top and end were solved with a search for lower electronic states. This is one step at one site of one model, and another mechanism can be lower. The energies have no vibrations, tunnelling or temperature.", "known_errors": "Against 10 measured activation energies of H₂'s reaction with dangling bonds and of the H's loss, with zero-point terms, HSE06 was 0.35 eV off on average (16% of their size). That missed our marks, but beat predicting no change between like cases. The others' mean misses were: HISS 0.36 eV (17%), r²SCAN 0.39 eV (18%). At the Si and Ge of a channel, its barriers counted from H₂ in the gas were on average 0.33 eV too low (21%), and its energies to free an H atom 0.48 eV too high (18%). Some of the measured barriers count from H₂ dissolved in the oxide, which could move that first error by 0.1 eV (6%) either way. Those are all in Si, SiGe, SiC or SiO₂, and no other material's, passivant's or step's energy was checked. In 162 cases drawn at random, a wider search from another seed found a top over 0.1 eV lower in r²SCAN for 11, by up to 1.05 eV (65% of its barrier). In 124 cases, VASP's r²SCAN barrier on the same structures differed by 0.01 eV on average (0.9%). A site alone was relaxed once from the clean stack's structure, with no search for lower forms. ", "notes": ["The hybrids' values are single points on r²SCAN's path.", "In HSE06, HISS, r²SCAN, r²SCAN+rVV10 and RPBE the start has two electrons in the stack's own bands, or on atoms further from the site. Its energy then may depend on this thin cell, so no barrier or reaction energy uses it.", "In HSE06, HISS, r²SCAN, r²SCAN+rVV10 and RPBE the top has an electron in the stack's own bands, or on atoms further from the site. Its energy then may depend on this thin cell, so no barrier or reaction energy uses it."], "conventions": "The reaction energy is the end's less the start's. Each is this route's own local minimum, with the reactants or the products side by side, and their lowest form can lie well under it. Atoms keep their numbers in the clean stack, but for added ones and the site's own H, which follow those, and z runs across the layers. Each near atom is given in one periodic image, so a bond may cross the cell's edge. An IAO charge is an atom's charge in our DFT code's intrinsic atomic orbitals.", "bonds_in_r²SCAN": {"broken": ["Ga9–O96", "Zn49–O88", "O82–Al176", "O97–Al160", "O135–Al166", "H271–H272"], "formed": ["Ga32–O135", "Zn49–O80", "O82–Al149", "Al160–H272", "Al165–O222", "Al166–H271"]}, "eV over the neutral site alone and H₂ in the gas": {"end": {"HSE06": -0.03, "HISS": -0.24, "r²SCAN": -0.17, "r²SCAN+rVV10": -0.27, "RPBE": 0.54}}, "paths": {"r²SCAN": {"note": "These energies are of the electronic state that the band followed. With the atoms unmoved, the search for lower states lowered the top by 0.43 eV. Only the start, top and end were searched.", "distance_along_it_angstrom": [0.0, 2.02, 4.18, 6.05, 7.55, 9.4, 11.56], "uncorrected_energy_eV": [0.0], "lengths_angstrom": {"Ga9–O96": [2.27, 2.33, 2.45, 2.81, 2.86, 2.71, 2.73], "Ga32–O135": [2.71, 2.1, 2.13, 2.23, 2.37, 2.93, 2.21], "Zn49–O80": [2.6, 2.81, 2.77, 2.19, 2.2, 2.47, 2.12], "Zn49–O88": [2.09, 2.08, 2.09, 2.42, 2.41, 2.18, 2.61], "O82–Al149": [2.66, 2.65, 2.65, 2.6, 2.49, 2.54, 2.1], "O82–Al176": [2.08, 2.09, 2.09, 2.13, 2.19, 2.17, 2.58], "O97–Al160": [1.85, 1.86, 1.87, 2.78, 3.24, 3.2, 3.09], "O135–Al166": [1.9, 3.25, 3.3, 2.89, 3.15, 3.41, 2.69], "Al160–H272": [4.28, 3.92, 3.08, 1.73, 1.61, 1.56, 1.59], "Al165–O222": [2.58, 2.57, 2.57, 2.34, 2.12, 2.23, 2.27], "Al166–H271": [2.46, 2.99, 2.79, 1.81, 1.61, 1.6, 1.63], "H271–H272": [0.75, 0.74, 0.74, 0.95, 1.95, 2.07, 2.15]}}}, "hydrogen's_vibrations_in_r²SCAN": {"moving_atoms_with_all_others_held": ["H271", "H272"], "harmonic_modes_per_cm": {"start": [367, 458, 546, 613, 733, 4301], "top": [467, 547, 667, 784, 1231, 1542], "end": [643, 734, 848, 999, 1662, 1934]}, "note": "The top's unstable mode needs atoms that are held here, so it isn't among these, and the top's zero-point term keeps a mode too many.", "zero_point_energy_to_add_eV": {"barrier": {"H": -0.11, "D": -0.078}, "reverse_barrier": {"H": -0.098, "D": -0.069}, "reaction_energy": {"H": -0.012, "D": -0.009}}}, "electrons_in_HSE06": {"gap of amorphous InGa₃Zn₂O₈, eV": 2.86, "start": {"iao_charges": {"H271": 0.07, "H272": -0.02, "Al160": 1.37, "Al166": 1.35}}, "top": {"iao_charges": {"H271": -0.06, "H272": -0.06, "Al160": 1.25, "Al166": 1.23}, "hirshfeld_spins": {"Al166": 0.19, "H271": 0.18, "Al160": 0.16, "H272": 0.16}}, "end": {"iao_charges": {"H271": -0.26, "H272": -0.25, "Al160": 1.22, "Al166": 1.09}, "localised orbitals over the valence edge of amorphous InGa₃Zn₂O₈": [{"eV": 1.16, "spin": "both", "filling": 1.0, "largest_shares": {"H271": 0.48, "O209": 0.12, "H272": 0.12}}]}}, "ends_in_r²SCAN": {"start": [{"atom": "H271", "bonds_angstrom": {"H272": 0.747}}, {"atom": "H272", "bonds_angstrom": {"H271": 0.747}}, {"atom": "Al160", "bonds_angstrom": {"O194": 1.76, "O244": 1.768, "O89": 1.802, "O97": 1.845}, "bond_angles_degrees": [90.0, 93.6, 105.5, 109.9, 125.4, 126.9]}, {"atom": "Al166", "bonds_angstrom": {"O209": 1.723, "O139": 1.758, "O208": 1.78, "O135": 1.902}, "bond_angles_degrees": [82.7, 100.1, 107.9, 112.1, 113.0, 138.3]}], "end": [{"atom": "H271", "bonds_angstrom": {"Al166": 1.635}}, {"atom": "H272", "bonds_angstrom": {"Al160": 1.592}}, {"atom": "Al160", "bonds_angstrom": {"H272": 1.592, "O244": 1.766, "O194": 1.769, "O89": 1.81}, "bond_angles_degrees": [97.0, 104.3, 108.8, 109.3, 114.0, 123.2]}, {"atom": "Al166", "bonds_angstrom": {"H271": 1.635, "O139": 1.762, "O209": 1.792, "O208": 1.874}, "bond_angles_degrees": [89.5, 94.7, 106.0, 110.9, 111.1, 138.4]}]}, "near_atoms_in_r²SCAN_angstrom": {"start": {"H272": [-1.84, -0.21, 0.87], "H271": [-2.45, 0.01, 0.5], "Al160": [2.4, -0.6, 0.48], "O255": [-0.92, -1.22, -1.53], "O89": [1.25, -1.39, 1.63], "Al166": [-1.13, 2.07, 0.81], "O244": [2.16, -1.25, -1.15], "O194": [2.4, 1.1, 0.91], "Al191": [-1.19, -2.5, -0.35], "O118": [-1.26, -2.37, 1.43], "O139": [-1.63, 1.99, -0.88], "Al161": [0.99, -1.22, -2.53], "O236": [1.02, 2.5, -1.24], "O135": [-0.05, 1.08, 2.02], "Al151": [-0.34, 1.84, -2.24], "O217": [0.71, 0.5, -2.93], "Al181": [1.32, 2.24, 1.76], "Ga5": [0.01, -0.66, 2.97], "Al175": [-2.4, -0.48, -2.23], "O208": [0.06, 3.35, 1.13], "O209": [-2.56, 2.25, 1.77], "O123": [-3.65, 0.23, -1.18], "O257": [-1.82, -0.43, 3.38], "Ga32": [-2.33, 1.37, 3.44], "Al177": [4.02, 1.68, 0.43], "Al165": [3.84, -2.12, -1.16], "O97": [3.69, -1.85, 0.91], "Ga9": [2.74, -2.24, 2.75], "O96": [0.64, -2.73, 3.45], "O222": [4.49, 0.25, -0.37], "O69": [-4.52, -0.84, 1.85], "O80": [-4.13, 1.69, 3.5], "Al176": [-4.08, -1.59, -4.83], "Zn49": [-4.04, 4.17, 4.27], "O88": [-5.08, -5.02, 4.14], "O82": [-4.44, -1.64, -6.89], "Al149": [-5.3, -1.87, -9.4]}, "top, those over 0.1 Å from the start": {"H272": [0.0, 0.0, 0.0], "H271": [-0.42, 0.68, 0.51], "Al160": [1.65, -0.39, 0.36], "O255": [-0.97, -1.27, -1.62], "O89": [1.29, -1.41, 1.76], "Al166": [-1.2, 2.31, 0.48], "O194": [2.25, 1.15, 0.94], "O139": [-1.75, 2.16, -1.13], "O236": [0.88, 2.57, -1.3], "O135": [0.13, 1.18, 2.79], "Al151": [-0.41, 1.87, -2.4], "Al181": [1.25, 2.27, 1.98], "Ga5": [0.09, -0.71, 3.26], "O209": [-2.49, 2.23, 1.62], "Ga32": [-2.03, 1.41, 3.3], "Al177": [3.94, 1.58, 0.49], "Al165": [3.81, -1.94, -0.99], "O97": [3.83, -2.02, 0.93], "Ga9": [2.95, -2.08, 2.59], "O96": [0.37, -2.72, 3.51], "O80": [-3.93, 1.75, 3.47], "Zn49": [-4.0, 3.81, 4.21]}, "end, those over 0.1 Å from the start": {"H272": [0.15, 0.57, -0.11], "H271": [-1.65, 0.28, 1.04], "Al160": [1.47, -0.22, 0.31], "O89": [1.24, -1.34, 1.71], "Al166": [-1.23, 1.8, 0.58], "O244": [2.04, -1.14, -1.09], "O194": [2.34, 1.16, 0.98], "O118": [-1.3, -2.49, 1.4], "O139": [-1.69, 2.09, -1.09], "O236": [1.0, 2.69, -1.57], "O135": [0.15, 1.16, 2.8], "Al151": [-0.4, 1.88, -2.4], "Al181": [1.28, 2.23, 1.97], "Ga5": [0.1, -0.73, 3.21], "O208": [0.07, 3.07, 0.99], "O209": [-2.45, 2.46, 1.71], "O257": [-1.75, -0.51, 3.56], "Ga32": [-2.01, 1.36, 3.25], "Al177": [3.99, 1.58, 0.48], "Al165": [3.77, -1.87, -0.94], "O97": [3.85, -2.06, 0.95], "Ga9": [2.9, -2.02, 2.55], "O96": [0.43, -2.76, 3.46], "O69": [-4.45, -0.8, 1.9], "O80": [-3.92, 1.72, 3.48], "Al176": [-4.08, -1.6, -4.7], "Zn49": [-3.96, 3.7, 4.22], "O82": [-4.52, -1.63, -7.24], "Al149": [-5.2, -1.86, -9.22]}}, "run_times": ["r²SCAN relaxation in our DFT code (270 atoms): 85 s on 16 vCPUs (AMD EPYC).", "r²SCAN single point with a search for lower states in our DFT code, 5 runs (269 to 271 atoms): 118 to 1,743 s each on 16 vCPUs (AMD EPYC, Intel Xeon).", "sketches of the reaction's routes from a model of springs: 5 s on 2 vCPUs (AMD EPYC).", "searches for saddles and their ends with a learned potential, and not DFT (271 atoms): 66 s on one shared H100.", "r²SCAN single point in our DFT code, 2 runs (271 atoms): 67 to 130 s each on 16 vCPUs (Intel Xeon).", "r²SCAN relaxation of a reaction's end in our DFT code, 5 runs (269 to 271 atoms): 121 to 200 s each on 16 vCPUs (AMD EPYC, Intel Xeon).", "search of the reaction's routes with the learned potential PET-MAD (271 atoms): 1,026 s on 16 vCPUs (AMD EPYC).", "r²SCAN elastic band in our DFT code (271 atoms): 2,992 s on 16 vCPUs (AMD EPYC).", "HSE06 single point with a search for lower states in our DFT code, 4 runs (269 to 271 atoms): 33 to 71 s each on one H200.", "HSE06 single point with a search for lower states in our DFT code (270 atoms): 1,228 s on 32 vCPUs (Intel Xeon).", "HISS single point with a search for lower states in our DFT code, 5 runs (269 to 271 atoms): 47 to 94 s each on one H200.", "RPBE single point with a search for lower states in our DFT code, 5 runs (269 to 271 atoms): 107 to 389 s each on 16 vCPUs (AMD EPYC, Intel Xeon).", "r²SCAN+rVV10 single point with a search for lower states in our DFT code, 5 runs (269 to 271 atoms): 107 to 691 s each on 16 vCPUs (AMD EPYC, Intel Xeon).", "r²SCAN displacements of hydrogen in our DFT code, 3 runs (271 atoms): 382 to 892 s each on 16 vCPUs (AMD EPYC, Intel Xeon)."]}